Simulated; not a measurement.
{"property": "how strain changes a hop's barrier", "host": "rutile GeO2", "formula": "GeO2", "defect": "an interstitial Ru", "symbol": "Ru_i", "method": "Plane-wave PAW DFT, in a supercell of 144 sites with one k-point away from Γ, Gaussian smearing of 0.01 eV and no symmetry, at 0 K and without vibrations, dispersion or spin–orbit coupling. The starts are the lowest form and the highest saddle of the lowest path for long-range travel that a search with elastic bands had found in r²SCAN, without strain and with an older build. r²SCAN relaxed the atoms to 0.005 eV/Å without strain, and to 0.01 at each strain of the series. The saddle, to twice those forces, came from a minimum-mode search that tested its curvature and order once but not its ends, and was mostly followed by relaxations across that mode and our own Newton steps along it. HSE06 and PBEsol each moved the atoms again, without strain. Each method has its own lattice and elastic constants, and its cutoff's middle is 570 eV in r²SCAN, 510 eV in HSE06 and 510 eV in PBEsol. Each relaxed cell was searched for lower electronic states. A strained one starts from the unstrained structure and magnetic order, so another form may come lower under strain. Dipoles come from the stress less the perfect supercell's, averaged over the defect's own symmetry. Charged formation energies have Kumagai and Oba's correction, with r²SCAN's static permittivity and its slope in the strain. Their dipoles take the band edge's own slope, in place of the program's estimated offset. A barrier is a plain difference of energies.", "known_error": "This kind missed its check against measurements. The main methods missed five measured migration volumes, all small, by 93% of their mean size on average. Only one was in a host with a gap, germanium, where r²SCAN has the right sign but over twice the size. No saddle's anisotropy was checked. A migration volume can depend on the supercell's size, mostly in oxides and Ge. In r²SCAN a larger supercell changed 13 of 77 migration volumes by over 10% and 0.5 Å³, with a median of 19% among those. Ten of them were among the 32 in oxides, and two among the five in Ge.", "definitions": "Strain and stress are positive in tension. The conventional cell's a lies along x and its b in the plane of x and y, and tensors are listed as xx, yy, zz, yz, xz and xy. The elastic dipole is minus the formation energy's slope in the strain, with the atoms' chemical potentials fixed. The relaxation volume is that energy's slope in the pressure, where 1 Å³ is 6.24 meV/GPa. It's the crystal's change of volume at a fixed number of sites. An atom's listed neighbours are only its nearest, and may leave out bonds that are over about a tenth longer. A charged defect's values depend on where its electrons go, and have the Fermi level tied to the valence band's top unless they name the conduction band. Where a strain splits either edge, dipoles and slopes take its mean. The barrier is the saddle's energy over the lowest form's, which needn't lie beside it, and leaves out the defect's formation. The migration dipole is the saddle's less the mean over the lowest form's orientations, and a positive migration volume means that pressure raises the barrier. Under biaxial strain the crystal is a film on the named plane with a free face, and under uniaxial stress a bar along the named direction with free sides, both by linear elasticity. Slopes are for the printed orientation under each equivalent plane or direction. The series takes at each sign the one that lowers the energy most, as if the defect could turn, and does so for the form and the saddle separately, so it gives the easiest copy of this hop, which needn't be enough for long-range travel. The barrier's slopes hold only while a strain splits the lowest form's orientations by less than kT.", "notes": ["Another saddle on the path lay within 0.15 eV of this one, and could become the highest under strain.", "Another path's top lay within 0.15 eV of this saddle, and could come lower under strain.", "This charge needn't be the stable one at a given Fermi level.", "Without strain, one such path runs only along one line, or any equivalent one, and the search found none as low that spreads further."], "host_crystal": {"space_group": "P4_2/mnm", "a_b_c_Å": {"r²SCAN": [4.412, 4.412, 2.87], "HSE06": [4.408, 4.408, 2.861], "PBEsol": [4.428, 4.428, 2.884]}, "volume_per_atom_Å3": {"r²SCAN": 9.31, "HSE06": 9.27, "PBEsol": 9.42}, "bulk_modulus_GPa": {"r²SCAN": 241, "HSE06": 244, "PBEsol": 220}, "elastic_constants_in_r²SCAN_GPa": {"C11": 324, "C12": 181, "C13": 177, "C33": 581, "C44": 157, "C66": 259}, "band_gap_eV": {"r²SCAN": 2.5, "HSE06": 3.85, "PBEsol": 1.58}, "gap_under_pressure_meV_per_GPa": {"r²SCAN": 51.4, "HSE06": 52.8, "PBEsol": 51.4}}, "lowest_form": {"charge": 2, "net_spin_μB": 0, "structure_in_r²SCAN": {"point_group_within_0.1_Å": "m", "in_words": "One Ru lies between the sites, with 6 O at 1.96 to 2.12 Å, 1 Ge at 2.32 Å, 1 Ge at 2.65 Å and 2 Ge at 2.82 to 2.83 Å. The host's other largest moves are O by 0.46 Å and Ge by 0.32 Å.", "nearest_atoms_Å": ["Ru 0.00 0.00 0.00", "O 1.14 1.60 0.00", "O -0.77 -1.81 0.00", "O -1.08 0.95 1.48", "O -1.08 0.95 -1.48", "O 1.44 -0.81 -1.33", "O 1.44 -0.81 1.33", "Ge -2.32 -0.02 0.00", "Ge 2.65 -0.07 0.00", "Ge 0.22 2.39 -1.49", "Ge 0.22 2.39 1.49"]}, "Bader_charges_and_volumes_in_r²SCAN": "Ru +1.12 e and 11.0 Å³; the perfect host's Ge +2.61 e and 5.9 Å³; the perfect host's O -1.31 e and 11.0 Å³", "elastic_dipole_eV": {"r²SCAN": [19.7, 44.5, 20.4, 0.0, 0.0, 1.1], "HSE06": [19.9, 44.0, 18.5, 0.0, 0.0, 0.7], "PBEsol": [17.2, 40.9, 19.6, 0.0, 0.0, 1.1]}, "relaxation_volume_Å3": {"r²SCAN": 20.1, "HSE06": 19.7, "PBEsol": 20.1}, "relaxation_volume_with_the_Fermi_level_at_the_conduction_band_Å3": {"r²SCAN": 36.6, "HSE06": 36.6, "PBEsol": 36.6}}, "saddle": {"charge": 2, "net_spin_μB": 0, "structure_in_r²SCAN": {"point_group_within_0.1_Å": "m", "in_words": "One Ru has 3 O at 1.85 to 1.88 Å and 1 Ge at 2.19 Å, and lies 0.71 Å from a site of Ge, which in the perfect crystal has 6 neighbours at a mean 1.89 Å. One Ge lies between the sites, with 4 O at 1.77 to 1.84 Å and 1 Ru at 2.19 Å.", "nearest_atoms_Å": ["Ge 1.08 0.18 0.00", "Ru -1.08 -0.18 0.00", "O 1.05 -1.59 0.00", "O 2.56 1.20 0.00", "O 0.58 0.88 -1.63", "O 0.58 0.88 1.63", "O -1.78 1.54 0.00", "O -1.27 -1.08 1.63", "O -1.27 -1.08 -1.63"]}, "Bader_charges_and_volumes_in_r²SCAN": "Ru +1.13 e and 12.2 Å³; Ge +2.28 e and 6.7 Å³", "elastic_dipole_eV": {"r²SCAN": [33.4, 41.4, 38.2, 0.0, 0.0, -3.2], "HSE06": [33.6, 41.1, 38.3, 0.0, 0.0, -3.1], "PBEsol": [30.1, 38.2, 35.1, 0.0, 0.0, -3.2]}, "relaxation_volume_Å3": {"r²SCAN": 25.0, "HSE06": 24.6, "PBEsol": 24.9}, "relaxation_volume_with_the_Fermi_level_at_the_conduction_band_Å3": {"r²SCAN": 41.4, "HSE06": 41.5, "PBEsol": 41.4}}, "hop": {"largest_moves_between_its_ends": "Ru by (1.9, 0.0, 0.0) Å and Ge by (1.8, 0.0, 0.0) Å", "barrier_eV": {"r²SCAN": 2.61, "HSE06": 2.76, "PBEsol": 2.63}, "migration_dipole_eV": {"r²SCAN": [1.3, 9.3, 17.7, 0.0, 0.0, -3.2], "HSE06": [1.7, 9.1, 19.8, 0.0, 0.0, -3.1], "PBEsol": [1.0, 9.2, 15.5, 0.0, 0.0, -3.2]}, "migration_volume_Å3": {"r²SCAN": 4.8, "HSE06": 4.9, "PBEsol": 4.8}, "slopes_of_the_barrier": {"meV_per_%_of_biaxial_strain": {"(0 0 1)": {"r²SCAN": 3, "HSE06": 12, "PBEsol": -5}}, "meV_per_%_of_strain_under_uniaxial_stress": {"[1 0 0]": {"r²SCAN": 60, "HSE06": 57, "PBEsol": 60}, "[0 1 0]": {"r²SCAN": -58, "HSE06": -51, "PBEsol": -63}}}, "classical_rates_with_an_assumed_prefactor_of_1e13_per_s": {"at_400_°C": {"log10_of_hops_per_s": {"r²SCAN": -6.6, "HSE06": -7.6, "PBEsol": -6.7}, "factor_at_1_GPa_of_pressure": {"r²SCAN": 0.6, "HSE06": 0.59, "PBEsol": 0.6}, "range_of_the_methods_in_decades": 1.1}}}, "agreement_of_the_methods": "Each of the defect's volumes and slopes has 3 methods. Of the 8 that aren't close to zero, they differ on the sign of 1 (the biaxial slope for the barrier on (0 0 1)), and their range is a median 2% of the largest size.", "series_in_r²SCAN": {"hydrostatic_pressure": {"volume_change_%": [-1.5, 0.0, 1.5], "pressure_GPa": [3.79, 0.0, -3.44], "lowest_form": {"mean_distance_from_Ru_to_its_6_nearest_O_Å": [2.044, 2.049, 2.055]}, "saddle": {"mean_distance_from_Ru_to_its_3_nearest_O_Å": [1.863, 1.868, 1.873]}, "barrier_eV": [2.729, 2.615, 2.511]}, "biaxial_strain_on_(0 0 1)": {"strain_%": [-2.0, -1.0, 0.0, 1.0, 2.0], "stress_GPa": [-8.91, -4.21, 0.0, 3.72, 6.98], "volume_change_per_unit_strain": 1.39, "lowest_form": {"mean_distance_from_Ru_to_its_6_nearest_O_Å": [2.039, 2.044, 2.049, 2.055, 2.061]}, "saddle": {"mean_distance_from_Ru_to_its_3_nearest_O_Å": [1.863, 1.866, 1.868, 1.87, 1.873]}, "barrier_eV": [2.669, 2.627, 2.615, 2.633, 2.682]}, "uniaxial_stress_along_[1 0 0]_unless_another_is_named": {"strain_%": [-1.0, 0.0, 1.0], "stress_GPa": [-2.09, 0.0, 2.06], "volume_change_per_unit_strain": 0.37, "lowest_form": {"direction": ["[1 0 0]", null, "[0 1 0]"], "mean_distance_from_Ru_to_its_6_nearest_O_Å": [2.045, 2.049, 2.048]}, "saddle": {"direction": ["[1 0 0]", null, "[0 1 0]"], "mean_distance_from_Ru_to_its_3_nearest_O_Å": [1.866, 1.868, 1.867]}, "barrier_eV": [2.732, 2.615, 2.735]}}, "run_times": ["r²SCAN relaxation and search for lower states of the perfect supercell, in the DFT code (144 atoms): 155 s on 8 vCPUs (Intel Xeon).", "r²SCAN relaxation and search for lower states, in the DFT code (145 atoms): 1,277 s on 8 vCPUs (Intel Xeon).", "r²SCAN relaxations and searches for lower states under strain of the perfect supercell, in the DFT code, 4 runs (144 atoms): 183 to 333 s each on 8 vCPUs (AMD EPYC).", "r²SCAN relaxations and searches for lower states under strain, in the DFT code (145 atoms): 1,770 s on 8 vCPUs (AMD EPYC).", "r²SCAN saddle search and search for lower states, in the DFT code (145 atoms): 1,480 s on 8 vCPUs (AMD EPYC).", "r²SCAN saddle searches and searches for lower states under strain, in the DFT code (145 atoms): 4,422 s on 8 vCPUs (AMD EPYC).", "HSE06 relaxation and search for lower states of the perfect supercell, in the DFT code (144 atoms): 21 s on one H200.", "HSE06 relaxation and search for lower states, in the DFT code (145 atoms): 30 s on one H100.", "HSE06 saddle search and search for lower states, in the DFT code (145 atoms): 79 s on one H100.", "PBEsol relaxation and search for lower states of the perfect supercell, in the DFT code (144 atoms): 51 s on 8 vCPUs (AMD EPYC).", "PBEsol relaxation and search for lower states, in the DFT code (145 atoms): 88 s on 8 vCPUs (AMD EPYC).", "PBEsol saddle search and search for lower states, in the DFT code (145 atoms): 228 s on 8 vCPUs (AMD EPYC)."]}